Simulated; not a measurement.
{"material": "amorphous SiO₂/largely crystalline HfO₂ with an oxide layer of 75% Sm and 25% P", "family": "dipole layers between amorphous silica and largely crystalline hafnia", "design": {"dopant": "Sm", "codopant": "P", "share": 25}, "added_cations_1e14_per_cm2": {"P": 1.81, "Sm": 5.44}, "method": "Learned potentials made this structure. NEP89 quenched the two films, and PET-MAD relaxed them, and then, with every mass set to 25 u, melted the middle of the stack at 5000 K, held it at 3200 K for 4.5 ps, cooled it to 1400 K in 9 ps and then to 100 K, and relaxed it. r²SCAN in our DFT code at 500 eV (PAW, Γ point, dipole correction) then relaxed it for up to 12 steps, towards 0.12 eV/Å. Atoms tagged 0 stayed where the potentials put them, and those tagged 2 moved as one body. The undoped stacks' and crystalline oxides' values were calculated beforehand in our DFT code, with the same PAW files. A threshold shift is the vacuum step of a blank, which is the same stack with a layer of HfO₂, less this stack's. The learned potential is poor for open 4f shells, so it melted Y in place of Sm, and only the DFT relaxation tells the two apart. There Sm is trivalent, with its 4f electrons held in the core, so their levels are left out of the gap. In trials with P alone, no chain of bonds joined the silica to the hafnia in 3 of 16 cells. The shift of such a cell is that of two separate faces with the oxide between them, and not of a bonded gate stack.", "check_against_measurements": "This method missed its check: for six elements, differences between mean shifts were 0.32 V off, where 0.25 was allowed and predicting no change gives 0.44. That supports a large change's direction, and not its size. The other quantities are unchecked. No measured shift was compared for P. No measured shift was compared for Sm.", "limits": "There is no silicon channel, gate metal or fixed charge, and the layer was put at the interface by hand. The potentials have no explicit long-range electrostatics. PET-MAD's energies favour large dipoles more than r²SCAN's do, so it probably exaggerates differences between layers. The slab's free faces can set its gap. The melt's height is fixed by an assumed volume for each oxide, which the added thickness mostly repeats.", "note": "This is one small glass. Its step scatters from glass to glass by 0.6 to 1.2 V, depending on the layer, so only the mean of many is a prediction. A state's shares are as our DFT code divides it among the atoms, and another division would give other shares.", "caution": "Some of these results are doubtful; see the notes after them.", "zero_of_the_shifts": "The blank only adds HfO₂ to HfO₂, which should shift nothing, yet its vacuum step lies 0.26 ± 0.05 V from that of the stack with no layer, for an unknown cause. So the zero of these shifts is unsure by about that much, and those from the blank were mostly more negative than the measured ones.", "threshold_shift_of_all_cells_V": {"mean": -0.531, "standard_error": 0.08, "cells": 126, "mean_from_the_stack_with_no_layer": -0.278}, "r2SCAN": {"vacuum_step_hafnia_less_silica_eV": -1.131, "slab_gap_eV": 3.845, "highest_filled_state_shares": {"O": 0.96, "Si": 0.0, "Hf": 0.04, "Sm": 0.0, "P": 0.0}, "lowest_empty_state_shares": {"O": 0.44, "Si": 0.0, "Hf": 0.56, "Sm": 0.0, "P": 0.0}, "threshold_shift_V": 0.383, "largest_force_left_eV_per_angstrom": 0.098, "dopants": {"P": {"effective_coordination_number": 3.95, "oxygen_bond_angstrom": 1.541, "share_of_its_oxygens_on_Si": 0.12, "share_of_its_oxygens_on_Hf": 0.5}, "Sm": {"effective_coordination_number": 5.5, "oxygen_bond_angstrom": 2.348, "share_of_its_oxygens_on_Si": 0.73, "share_of_its_oxygens_on_Hf": 0.31}}, "Si_O_Si_bridges": 40, "oxygens_on_one_Si": 16, "O_O_bonds": 0}, "structure_from_the_learned_potentials": {"cell_angstrom": [10.5, 10.5, 29.0], "elements": "O Si Si O Si Si O O O O O O O O Si Si O Si O O Si O Si O O O O O O O O O Si Si Si Si O Si O O O O O O O O O Si Si Si O O Si O Si Si Si O O Si O Si O O O O O O O O Si O O O O Hf O Hf Hf O O Hf O O Hf O O O O O O O O O Hf O O O O Hf Hf O Hf Hf Hf O O Hf O Hf O O Hf Hf Hf O Hf O Hf Hf O Hf O O O O O O O O O O O O Hf O O Hf O O Hf Hf O O O Sm Sm O O Sm O P O O O O Sm O O O Sm P Sm O O O", "tags": "0011110101001001111010101000011110000011100111111000010001011110000010012121122121112112222211121212122112222122222112121111111221211112222112121111111111111111111111", "positions_angstrom": [[3.792, 8.636, 7.478], [7.759, 6.128, 5.745], [9.764, 1.202, 9.299], [5.01, 9.58, 12.046], [10.414, 8.794, 8.715], [2.12, 9.514, 10.75], [2.529, 9.743, 5.549], [4.189, 4.963, 9.646], [0.84, 8.974, 7.352], [9.63, 7.378, 8.808], [9.82, 1.981, 7.88], [0.315, 0.647, 5.86], [0.884, 8.798, 10.036], [5.934, 2.507, 5.454], [5.158, 8.145, 8.219], [6.445, 10.365, 11.461], [9.272, 7.026, 14.64], [3.173, 1.242, 8.898], [6.229, 2.811, 14.259], [5.305, 6.587, 7.837], [9.043, 5.788, 13.522], [7.894, 6.068, 7.356], [3.137, 4.054, 10.545], [7.062, 10.428, 5.408], [3.762, 4.182, 12.066], [6.581, 5.103, 5.296], [7.075, 1.338, 7.606], [5.059, 8.904, 5.171], [7.426, 7.683, 5.336], [5.099, 8.254, 9.804], [2.95, 8.24, 11.386], [6.79, 1.024, 12.47], [7.888, 3.506, 10.199], [0.003, 4.905, 5.884], [1.467, 10.311, 6.633], [2.9, 5.617, 5.678], [6.392, 8.9, 7.476], [5.436, 4.038, 5.762], [1.762, 4.859, 10.63], [4.861, 6.82, 12.142], [8.725, 2.092, 10.156], [0.161, 3.307, 5.73], [8.515, 2.015, 5.558], [6.471, 3.055, 9.491], [0.495, 1.146, 10.411], [7.642, 3.752, 11.771], [2.986, 2.578, 9.806], [0.471, 0.94, 12.066], [6.092, 1.595, 8.853], [7.073, 1.446, 5.988], [10.377, 5.223, 7.482], [4.625, 1.343, 8.186], [3.629, 8.592, 5.842], [8.632, 4.798, 9.479], [6.535, 8.962, 5.837], [9.963, 1.967, 6.26], [4.356, 5.309, 8.101], [4.198, 2.532, 15.863], [9.2, 5.596, 5.162], [4.972, 1.85, 14.587], [3.089, 10.436, 9.885], [4.628, 8.137, 11.327], [9.485, 10.128, 8.912], [1.372, 5.433, 5.21], [4.016, 4.548, 5.091], [2.956, 5.472, 7.303], [5.168, 4.098, 7.377], [2.117, 0.875, 7.707], [10.449, 5.809, 12.734], [3.246, 7.139, 5.27], [9.157, 5.873, 8.335], [7.431, 9.113, 11.381], [4.388, 7.58, 23.909], [7.614, 5.765, 16.684], [0.89, 10.394, 23.864], [7.996, 1.263, 17.605], [4.193, 9.589, 20.22], [0.89, 3.774, 22.374], [4.39, 9.026, 22.387], [0.195, 10.243, 17.828], [6.142, 5.189, 21.893], [3.357, 1.07, 20.172], [1.974, 6.911, 19.145], [5.89, 8.382, 15.223], [4.389, 3.773, 22.377], [8.261, 0.026, 19.242], [2.222, 0.265, 15.281], [6.142, 10.439, 21.903], [0.889, 5.14, 23.85], [7.888, 10.394, 23.864], [7.892, 5.141, 23.85], [2.64, 5.188, 21.894], [9.553, 2.155, 18.688], [8.302, 2.197, 15.804], [3.977, 8.028, 19.005], [7.887, 2.336, 23.905], [0.698, 2.213, 13.024], [7.887, 7.581, 23.908], [2.154, 5.221, 14.712], [6.139, 6.436, 23.48], [0.67, 3.324, 18.334], [4.388, 2.334, 23.908], [0.89, 9.028, 22.39], [2.711, 5.238, 19.805], [0.751, 8.305, 18.404], [2.64, 2.659, 22.092], [9.64, 7.913, 22.098], [7.89, 9.027, 22.388], [9.638, 10.44, 21.908], [7.042, 3.944, 15.91], [6.139, 7.913, 22.097], [2.639, 10.44, 21.905], [9.639, 6.434, 23.48], [9.638, 1.192, 23.489], [2.639, 6.436, 23.48], [6.955, 10.167, 16.787], [2.021, 0.458, 17.23], [0.89, 2.336, 23.904], [10.054, 0.408, 19.79], [6.139, 1.188, 23.486], [5.528, 7.851, 17.905], [9.531, 6.297, 16.527], [1.124, 6.998, 16.29], [9.504, 7.604, 17.914], [1.527, 1.345, 19.466], [1.322, 2.304, 16.687], [6.539, 2.561, 17.697], [9.639, 2.661, 22.094], [4.394, 10.392, 23.861], [2.719, 4.098, 18.131], [4.391, 5.14, 23.85], [4.228, 2.95, 20.062], [1.029, 4.023, 20.22], [0.626, 9.178, 20.213], [4.507, 3.09, 17.93], [9.64, 5.188, 21.892], [6.138, 2.66, 22.093], [7.888, 3.775, 22.375], [2.64, 7.914, 22.097], [5.931, 5.333, 14.755], [5.656, 6.582, 16.411], [2.639, 1.191, 23.487], [4.345, 6.298, 19.909], [0.89, 7.58, 23.908], [3.589, 6.679, 16.255], [2.119, 2.674, 14.678], [8.336, 2.104, 13.429], [2.471, 7.629, 14.212], [6.167, 0.452, 9.979], [8.69, 8.612, 12.933], [5.387, 4.712, 17.192], [2.329, 6.617, 15.402], [2.601, 9.066, 17.791], [7.752, 9.872, 14.463], [5.383, 0.238, 14.92], [8.612, 4.425, 14.359], [2.058, 5.944, 12.426], [9.641, 0.21, 12.598], [10.247, 4.668, 17.322], [7.84, 6.446, 12.645], [5.973, 5.027, 12.659], [6.562, 9.741, 15.39], [3.379, 9.79, 13.828], [1.732, 10.304, 12.162], [3.767, 1.114, 18.18], [3.783, 1.573, 13.543]]}, "structure_after_r2SCAN": {"cell_angstrom": [10.5, 10.5, 29.0], "elements": "O Si Si O Si Si O O O O O O O O Si Si O Si O O Si O Si O O O O O O O O O Si Si Si Si O Si O O O O O O O O O Si Si Si O O Si O Si Si Si O O Si O Si O O O O O O O O Si O O O O Hf O Hf Hf O O Hf O O Hf O O O O O O O O O Hf O O O O Hf Hf O Hf Hf Hf O O Hf O Hf O O Hf Hf Hf O Hf O Hf Hf O Hf O O O O O O O O O O O O Hf O O Hf O O Hf Hf O O O Sm Sm O O Sm O P O O O O Sm O O O Sm P Sm O O O", "tags": "0011110101001001111010101000011110000011100111111000010001011110000010012121122121112112222211121212122112222122222112121111111221211112222112121111111111111111111111", "positions_angstrom": [[3.792, 8.636, 7.478], [7.759, 6.128, 5.745], [9.754, 1.186, 9.276], [4.951, 9.656, 11.997], [10.41, 8.792, 8.708], [2.115, 9.547, 10.724], [2.529, 9.743, 5.549], [4.203, 4.947, 9.649], [0.84, 8.974, 7.352], [9.627, 7.379, 8.807], [9.82, 1.981, 7.88], [0.315, 0.647, 5.86], [0.865, 8.821, 10.038], [5.934, 2.507, 5.454], [5.158, 8.145, 8.219], [6.396, 10.417, 11.449], [9.304, 7.055, 14.612], [3.173, 1.247, 8.883], [6.255, 2.919, 14.262], [5.305, 6.587, 7.837], [9.034, 5.807, 13.509], [7.894, 6.068, 7.356], [3.06, 4.069, 10.48], [7.062, 10.428, 5.408], [3.586, 4.201, 12.041], [6.581, 5.103, 5.296], [7.075, 1.338, 7.606], [5.059, 8.904, 5.171], [7.426, 7.683, 5.336], [5.103, 8.254, 9.799], [2.936, 8.268, 11.336], [6.716, 1.094, 12.44], [7.916, 3.494, 10.184], [0.003, 4.905, 5.884], [1.467, 10.311, 6.633], [2.9, 5.617, 5.678], [6.392, 8.9, 7.476], [5.436, 4.038, 5.762], [1.715, 4.916, 10.446], [4.813, 6.893, 12.172], [8.718, 2.06, 10.144], [0.161, 3.307, 5.73], [8.515, 2.015, 5.558], [6.484, 3.067, 9.491], [0.53, 1.155, 10.326], [7.717, 3.76, 11.752], [2.957, 2.583, 9.774], [0.482, 0.972, 11.976], [6.089, 1.614, 8.845], [7.073, 1.446, 5.988], [10.377, 5.223, 7.482], [4.625, 1.343, 8.186], [3.629, 8.592, 5.842], [8.643, 4.785, 9.459], [6.535, 8.962, 5.837], [9.963, 1.967, 6.26], [4.356, 5.309, 8.101], [4.204, 2.68, 15.821], [9.2, 5.596, 5.162], [4.99, 1.973, 14.572], [3.104, 10.438, 9.856], [4.613, 8.187, 11.314], [9.466, 10.116, 8.891], [1.372, 5.433, 5.21], [4.016, 4.548, 5.091], [2.956, 5.472, 7.303], [5.168, 4.098, 7.377], [2.117, 0.875, 7.707], [10.421, 5.758, 12.707], [3.246, 7.139, 5.27], [9.157, 5.873, 8.335], [7.334, 9.127, 11.39], [4.48, 7.847, 23.834], [7.632, 5.929, 16.641], [0.983, 10.662, 23.789], [8.006, 1.425, 17.617], [4.268, 9.817, 20.143], [0.982, 4.042, 22.299], [4.483, 9.293, 22.312], [0.232, 10.432, 17.775], [6.234, 5.457, 21.818], [3.419, 1.301, 20.108], [2.049, 7.135, 19.11], [6.027, 8.54, 15.119], [4.482, 4.041, 22.301], [8.314, 0.191, 19.251], [2.18, 0.456, 15.236], [6.234, 10.706, 21.828], [0.981, 5.407, 23.774], [7.98, 10.661, 23.788], [7.984, 5.408, 23.774], [2.732, 5.455, 21.818], [9.578, 2.344, 18.655], [8.354, 2.314, 15.838], [4.033, 8.254, 18.931], [7.98, 2.603, 23.83], [0.628, 2.256, 12.921], [7.98, 7.848, 23.833], [2.143, 5.356, 14.696], [6.231, 6.703, 23.404], [0.708, 3.518, 18.306], [4.48, 2.601, 23.832], [0.982, 9.295, 22.314], [2.794, 5.458, 19.729], [0.811, 8.505, 18.358], [2.733, 2.927, 22.017], [9.732, 8.18, 22.022], [7.982, 9.294, 22.313], [9.731, 10.707, 21.832], [7.08, 4.086, 15.893], [6.231, 8.18, 22.021], [2.731, 10.708, 21.83], [9.731, 6.702, 23.404], [9.73, 1.46, 23.413], [2.732, 6.703, 23.404], [7.044, 10.282, 16.774], [2.044, 0.669, 17.183], [0.982, 2.603, 23.829], [10.112, 0.615, 19.742], [6.231, 1.456, 23.411], [5.535, 8.067, 17.771], [9.548, 6.472, 16.555], [1.149, 7.122, 16.311], [9.551, 7.79, 17.929], [1.578, 1.57, 19.412], [1.341, 2.503, 16.66], [6.542, 2.715, 17.667], [9.731, 2.928, 22.019], [4.486, 10.659, 23.786], [2.75, 4.32, 18.051], [4.483, 5.407, 23.774], [4.283, 3.188, 19.978], [1.099, 4.265, 20.158], [0.726, 9.402, 20.154], [4.516, 3.285, 17.856], [9.733, 5.455, 21.817], [6.23, 2.928, 22.018], [7.98, 4.042, 22.3], [2.732, 8.181, 22.022], [5.957, 5.452, 14.718], [5.692, 6.738, 16.337], [2.732, 1.458, 23.412], [4.432, 6.511, 19.804], [0.982, 7.848, 23.833], [3.626, 6.871, 16.113], [2.102, 2.879, 14.57], [8.408, 2.109, 13.43], [2.336, 7.768, 14.17], [6.166, 0.462, 9.951], [8.714, 8.655, 12.922], [5.414, 4.888, 17.136], [2.307, 6.756, 15.358], [2.646, 9.264, 17.7], [7.823, 10.137, 14.429], [5.417, 0.387, 14.978], [8.592, 4.474, 14.36], [2.045, 6.06, 12.297], [9.653, 0.223, 12.452], [10.218, 4.823, 17.302], [7.838, 6.458, 12.627], [5.95, 5.003, 12.599], [6.643, 9.919, 15.367], [3.427, 9.837, 13.879], [1.745, 10.361, 12.121], [3.8, 1.304, 18.124], [3.834, 1.681, 13.505]]}, "notes_on_the_results": {"known_limit": "Where our DFT code holds a lanthanide's 4f shell in the core, it uses pslibrary's PAW files with an added f projector. That projector was set by agreement with VASP, so a repeat in VASP isn't wholly independent. "}, "run_times": ["melt and quench of 2 cells with the learned potential PET-MAD, 64 runs (166 atoms): 2,978 to 6,451 s each on 4 vCPUs (AMD EPYC, Intel Xeon).", "r²SCAN relaxation in our DFT code, 128 runs (166 atoms): 169 to 1,270 s each on 16 vCPUs (AMD EPYC, Intel Xeon).", "HSE06 single point in our DFT code, 3 runs (166 atoms): 434 to 578 s each on 16 vCPUs (AMD EPYC)."]}